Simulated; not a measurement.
{"material": "amorphous SiO₂/largely crystalline HfO₂ with an oxide layer of 75% Na and 25% In", "family": "dipole layers between amorphous silica and largely crystalline hafnia", "design": {"dopant": "In", "codopant": "Na", "share": 75}, "added_cations_1e14_per_cm2": {"In": 1.81, "Na": 5.44}, "method": "Learned potentials made this structure. NEP89 quenched the two films, and PET-MAD relaxed them, and then, with every mass set to 25 u, melted the middle of the stack at 5000 K, held it at 3200 K for 4.5 ps, cooled it to 1400 K in 9 ps and then to 100 K, and relaxed it. r²SCAN at 500 eV (PAW, Γ point, dipole correction) then relaxed it for up to 12 steps, towards 0.12 eV/Å. Atoms tagged 0 stayed where the potentials put them, and those tagged 2 moved as one body. The undoped stacks' and crystalline oxides' values were calculated beforehand in the DFT code, with the same PAW files. A threshold shift is the vacuum step of a blank, which is the same stack with a layer of HfO₂, less this stack's.", "check_against_measurements": "This method missed its check: for six elements, differences between mean shifts were 0.32 V off, where 0.25 was allowed and predicting no change gives 0.44. That supports a large change's direction, and not its size. The other quantities are unchecked. No measured shift was compared for In. No measured shift was compared for Na.", "limits": "There is no silicon channel, gate metal or fixed charge, and the layer was put at the interface by hand. The potentials have no explicit long-range electrostatics. PET-MAD's energies favour large dipoles more than r²SCAN's do, so it probably exaggerates differences between layers. The slab's free faces can set its gap. The melt's height is fixed by an assumed volume for each oxide, which the added thickness mostly repeats.", "note": "This is one small glass. Its step scatters from glass to glass by 0.6 to 1.2 V, depending on the layer, so only the mean of many is a prediction. A state's shares are as the DFT code divides it among the atoms, and another division would give other shares.", "zero_of_the_shifts": "The blank only adds HfO₂ to HfO₂, which should shift nothing, yet its vacuum step lies 0.26 ± 0.05 V from that of the stack with no layer, for an unknown cause. So the zero of these shifts is unsure by about that much, and those from the blank were mostly more negative than the measured ones.", "threshold_shift_of_all_cells_V": {"mean": -1.382, "standard_error": 0.087, "cells": 126, "mean_from_the_stack_with_no_layer": -1.115}, "r2SCAN": {"vacuum_step_hafnia_less_silica_eV": -0.724, "slab_gap_eV": 3.221, "highest_filled_state_shares": {"Si": 0.06, "O": 0.93, "Hf": 0.0, "In": 0.0, "Na": 0.01}, "lowest_empty_state_shares": {"Si": 0.07, "O": 0.56, "Hf": 0.03, "In": 0.3, "Na": 0.04}, "threshold_shift_V": -0.802, "largest_force_left_eV_per_angstrom": 0.101, "dopants": {"In": {"effective_coordination_number": 4.62, "oxygen_bond_angstrom": 2.125, "share_of_its_oxygens_on_Si": 1.0, "share_of_its_oxygens_on_Hf": 0.25}, "Na": {"effective_coordination_number": 4.16, "oxygen_bond_angstrom": 2.426, "share_of_its_oxygens_on_Si": 0.91, "share_of_its_oxygens_on_Hf": 0.26}}, "Si_O_Si_bridges": 39, "oxygens_on_one_Si": 18, "O_O_bonds": 0}, "structure_from_the_learned_potentials": {"cell_angstrom": [10.5, 10.5, 29.0], "elements": "Si Si O O Si O Si O Si Si O O O O O O Si O O Si O O Si O O O O O Si O O O O Si O O Si Si O O Si O Si Si O O Si Si O O O O O O Si O O O O O O O Si O O Si O Si Si O O Si O O O Hf Hf O Hf Hf O Hf Hf O O O O O O Hf O O O O O O O O O Hf Hf O O O Hf Hf O O O Hf O O O O Hf O Hf O O Hf Hf O Hf Hf Hf Hf O O O O O Hf O Hf O O O O O Hf O O O Hf O O In O Na Na O In Na Na O Na O Na", "tags": "10101111000111100010000110110000000110011110001110101001110001100001000111221222111212212211122122212112111212222121112212112121112222112121112211111111111111", "positions_angstrom": [[1.721, 1.725, 12.497], [3.743, 7.962, 6.525], [9.595, 8.63, 11.122], [6.683, 7.696, 8.42], [0.23, 6.733, 14.579], [1.303, 7.827, 9.884], [5.695, 8.354, 11.6], [2.715, 5.632, 9.63], [7.82, 4.75, 7.578], [2.595, 2.684, 7.855], [5.491, 1.182, 6.692], [4.37, 9.903, 15.059], [3.08, 4.464, 14.928], [3.374, 1.8, 15.086], [4.124, 8.498, 11.993], [7.615, 5.301, 9.097], [2.109, 6.927, 8.835], [10.08, 1.79, 8.691], [6.16, 6.94, 10.811], [6.416, 6.373, 9.305], [4.412, 10.348, 8.654], [3.906, 3.559, 8.174], [4.159, 0.345, 7.117], [6.058, 9.609, 10.582], [6.624, 8.313, 12.928], [9.396, 4.462, 7.415], [1.984, 9.798, 15.804], [4.471, 1.187, 10.916], [6.806, 7.455, 6.809], [1.114, 6.364, 7.703], [6.284, 1.548, 9.188], [2.072, 2.208, 9.291], [2.573, 7.153, 5.673], [4.028, 4.717, 9.295], [5.128, 5.672, 8.642], [1.979, 0.15, 12.802], [10.404, 8.754, 9.798], [6.64, 1.864, 7.623], [7.368, 5.939, 6.553], [1.229, 2.675, 13.748], [3.898, 5.837, 15.587], [1.32, 7.564, 13.674], [4.51, 2.693, 11.654], [9.496, 8.738, 6.881], [3.752, 9.564, 6.225], [1.523, 3.654, 7.181], [3.268, 0.341, 15.848], [0.722, 1.367, 9.749], [4.564, 3.987, 10.616], [0.493, 5.216, 5.485], [9.616, 7.969, 14.962], [6.892, 3.44, 7.346], [3.189, 6.546, 16.845], [9.544, 8.254, 8.442], [1.056, 6.641, 6.111], [10.068, 5.668, 13.596], [0.742, 10.229, 9.632], [0.55, 1.752, 11.317], [3.296, 7.754, 8.09], [2.926, 1.389, 6.964], [8.011, 1.134, 7.225], [2.915, 2.717, 12.047], [2.237, 3.01, 15.015], [10.473, 7.84, 5.928], [5.292, 7.533, 6.193], [9.605, 1.288, 7.197], [10.063, 10.273, 6.815], [5.387, 0.395, 9.872], [0.107, 3.94, 6.477], [7.954, 8.522, 6.338], [10.096, 2.412, 6.089], [8.474, 7.804, 16.099], [5.62, 2.244, 19.896], [8.348, 9.348, 19.729], [1.777, 4.092, 21.698], [8.497, 0.591, 23.08], [6.948, 2.279, 18.35], [4.495, 7.596, 21.504], [3.25, 0.593, 23.089], [5.911, 2.342, 21.979], [5.93, 7.597, 17.93], [1.579, 9.504, 17.896], [1.553, 2.464, 18.184], [9.748, 4.095, 21.493], [8.181, 0.674, 17.868], [9.746, 0.594, 21.497], [4.546, 2.346, 23.456], [5.638, 9.362, 19.843], [4.496, 0.596, 21.501], [0.664, 5.843, 21.979], [0.358, 2.348, 19.862], [0.694, 6.018, 15.966], [7.24, 8.9, 15.906], [9.745, 7.594, 21.494], [1.776, 7.595, 21.699], [0.461, 0.658, 17.932], [9.794, 2.345, 23.453], [7.354, 9.344, 23.503], [7.354, 5.839, 23.508], [7.037, 9.429, 18.186], [5.911, 9.343, 21.981], [3.102, 6.013, 19.434], [5.547, 3.814, 17.92], [2.103, 2.343, 23.515], [9.683, 7.658, 19.377], [9.538, 0.626, 19.426], [3.221, 9.185, 19.024], [2.104, 9.344, 23.514], [0.427, 9.431, 19.813], [3.248, 7.593, 23.091], [7.026, 0.593, 21.688], [4.496, 4.1, 21.504], [1.776, 0.593, 21.701], [3.113, 2.218, 19.559], [0.663, 2.342, 21.983], [8.033, 3.904, 17.679], [6.708, 5.57, 17.678], [5.64, 5.73, 19.735], [9.795, 9.339, 23.454], [8.5, 7.589, 23.08], [9.36, 4.251, 19.387], [7.353, 2.34, 23.502], [4.31, 0.556, 19.327], [4.466, 7.493, 19.376], [0.662, 9.342, 21.982], [1.577, 5.773, 17.872], [7.026, 4.093, 21.689], [3.118, 0.734, 17.458], [0.244, 4.144, 17.998], [5.426, 5.446, 15.939], [7.023, 7.591, 21.696], [3.248, 4.093, 23.09], [9.795, 5.84, 23.45], [8.499, 4.09, 23.078], [0.323, 5.885, 19.83], [1.23, 2.764, 16.201], [4.546, 5.844, 23.465], [2.799, 4.068, 17.893], [2.103, 5.844, 23.51], [4.173, 4.096, 19.377], [8.344, 6.047, 19.086], [8.35, 2.407, 19.761], [4.548, 9.345, 23.46], [5.909, 5.84, 21.987], [8.86, 8.352, 17.576], [5.552, 2.819, 12.786], [2.875, 8.855, 13.723], [0.807, 7.69, 18.025], [9.711, 4.251, 15.762], [10.258, 9.455, 13.084], [7.944, 6.297, 16.187], [5.717, 8.248, 14.759], [2.827, 9.669, 10.557], [1.64, 5.229, 12.545], [4.06, 7.044, 14.446], [8.576, 6.866, 12.214], [5.715, 0.566, 17.876], [5.399, 3.314, 14.828]]}, "structure_after_r2SCAN": {"cell_angstrom": [10.5, 10.5, 29.0], "elements": "Si Si O O Si O Si O Si Si O O O O O O Si O O Si O O Si O O O O O Si O O O O Si O O Si Si O O Si O Si Si O O Si Si O O O O O O Si O O O O O O O Si O O Si O Si Si O O Si O O O Hf Hf O Hf Hf O Hf Hf O O O O O O Hf O O O O O O O O O Hf Hf O O O Hf Hf O O O Hf O O O O Hf O Hf O O Hf Hf O Hf Hf Hf Hf O O O O O Hf O Hf O O O O O Hf O O O Hf O O In O Na Na O In Na Na O Na O Na", "tags": "10101111000111100010000110110000000110011110001110101001110001100001000111221222111212212211122122212112111212222121112212112121112222112121112211111111111111", "positions_angstrom": [[1.659, 1.786, 12.439], [3.743, 7.962, 6.525], [9.562, 8.663, 11.107], [6.683, 7.696, 8.42], [0.065, 6.836, 14.463], [1.292, 7.828, 9.875], [5.625, 8.366, 11.584], [2.712, 5.627, 9.618], [7.82, 4.75, 7.578], [2.595, 2.684, 7.855], [5.491, 1.182, 6.692], [4.208, 9.956, 14.994], [2.932, 4.558, 14.848], [3.212, 1.886, 14.98], [4.044, 8.53, 11.904], [7.615, 5.301, 9.097], [2.109, 6.927, 8.835], [10.08, 1.79, 8.691], [6.127, 6.959, 10.797], [6.416, 6.373, 9.305], [4.412, 10.348, 8.654], [3.906, 3.559, 8.174], [4.159, 0.345, 7.117], [6.052, 9.624, 10.588], [6.499, 8.31, 12.943], [9.396, 4.462, 7.415], [1.797, 9.898, 15.681], [4.457, 1.205, 10.902], [6.806, 7.455, 6.809], [1.114, 6.364, 7.703], [6.284, 1.548, 9.188], [2.072, 2.208, 9.291], [2.573, 7.153, 5.673], [4.028, 4.717, 9.295], [5.128, 5.672, 8.642], [1.9, 0.216, 12.746], [10.398, 8.758, 9.798], [6.64, 1.864, 7.623], [7.368, 5.939, 6.553], [1.129, 2.801, 13.617], [3.72, 5.947, 15.478], [1.157, 7.634, 13.544], [4.482, 2.703, 11.65], [9.496, 8.738, 6.881], [3.752, 9.564, 6.225], [1.523, 3.654, 7.181], [3.095, 0.418, 15.73], [0.719, 1.366, 9.734], [4.577, 3.988, 10.608], [0.493, 5.216, 5.485], [9.476, 8.096, 14.844], [6.892, 3.44, 7.346], [3.028, 6.67, 16.735], [9.544, 8.254, 8.442], [1.056, 6.641, 6.111], [9.86, 5.749, 13.536], [0.741, 10.232, 9.616], [0.488, 1.81, 11.268], [3.296, 7.754, 8.09], [2.926, 1.389, 6.964], [8.011, 1.134, 7.225], [2.876, 2.74, 11.985], [2.093, 3.111, 14.922], [10.473, 7.84, 5.928], [5.292, 7.533, 6.193], [9.605, 1.288, 7.197], [10.063, 10.273, 6.815], [5.382, 0.404, 9.877], [0.107, 3.94, 6.477], [7.954, 8.522, 6.338], [10.096, 2.412, 6.089], [8.326, 7.976, 15.976], [5.434, 2.391, 19.751], [8.157, 9.486, 19.594], [1.579, 4.234, 21.558], [8.299, 0.732, 22.94], [6.772, 2.428, 18.211], [4.298, 7.738, 21.364], [3.052, 0.735, 22.949], [5.713, 2.484, 21.839], [5.73, 7.752, 17.763], [1.392, 9.629, 17.78], [1.369, 2.591, 18.061], [9.55, 4.237, 21.354], [8.007, 0.82, 17.736], [9.549, 0.735, 21.358], [4.348, 2.488, 23.316], [5.456, 9.499, 19.698], [4.298, 0.738, 21.362], [0.466, 5.985, 21.84], [0.165, 2.493, 19.728], [0.537, 6.135, 15.852], [7.1, 9.081, 15.793], [9.547, 7.736, 21.354], [1.578, 7.736, 21.559], [0.283, 0.789, 17.809], [9.596, 2.487, 23.314], [7.156, 9.486, 23.363], [7.156, 5.98, 23.368], [6.863, 9.581, 18.047], [5.713, 9.485, 21.842], [2.928, 6.143, 19.307], [5.361, 3.963, 17.774], [1.906, 2.485, 23.375], [9.503, 7.792, 19.243], [9.351, 0.763, 19.288], [3.034, 9.317, 18.907], [1.907, 9.485, 23.374], [0.238, 9.571, 19.674], [3.051, 7.735, 22.951], [6.828, 0.734, 21.548], [4.298, 4.242, 21.364], [1.578, 0.735, 21.561], [2.929, 2.348, 19.422], [0.466, 2.484, 21.843], [7.854, 4.054, 17.538], [6.534, 5.721, 17.556], [5.463, 5.882, 19.584], [9.598, 9.481, 23.314], [8.302, 7.731, 22.94], [9.182, 4.386, 19.247], [7.155, 2.482, 23.363], [4.134, 0.693, 19.19], [4.273, 7.636, 19.234], [0.465, 9.484, 21.842], [1.395, 5.898, 17.75], [6.828, 4.235, 21.549], [2.944, 0.834, 17.332], [0.066, 4.265, 17.863], [5.269, 5.607, 15.802], [6.825, 7.732, 21.556], [3.051, 4.234, 22.95], [9.597, 5.982, 23.311], [8.301, 4.232, 22.939], [0.136, 6.014, 19.695], [1.05, 2.861, 16.072], [4.348, 5.985, 23.326], [2.616, 4.194, 17.76], [1.905, 5.985, 23.37], [3.993, 4.232, 19.239], [8.168, 6.194, 18.943], [8.159, 2.552, 19.623], [4.35, 9.487, 23.32], [5.711, 5.982, 21.847], [8.725, 8.513, 17.449], [5.492, 2.821, 12.812], [2.741, 8.891, 13.624], [0.645, 7.814, 17.91], [9.52, 4.373, 15.642], [10.136, 9.584, 13.056], [7.75, 6.484, 16.062], [5.556, 8.27, 14.769], [2.812, 9.71, 10.488], [1.293, 5.126, 12.429], [3.872, 7.132, 14.324], [8.395, 6.975, 12.223], [5.537, 0.712, 17.742], [5.233, 3.433, 14.816]]}, "run_times": ["melt and quench of 2 cells with the learned potential PET-MAD, 64 runs (158 atoms): 2,750 to 7,012 s each on 4 vCPUs (AMD EPYC, Intel Xeon).", "r²SCAN relaxation, 126 runs (158 atoms): 117 to 786 s each on 16 vCPUs (AMD EPYC, Intel Xeon).", "HSE06 single point, 4 runs (158 atoms): 365 to 646 s each on 16 vCPUs (AMD EPYC)."]}